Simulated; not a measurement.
{"material": "amorphous Al₇₅Hf₁₀Zr₁₀La₅ oxide", "nominal_atomic_percent": {"Al": 28.85, "Hf": 3.85, "La": 1.92, "O": 61.54, "Zr": 3.85}, "how_its_cells_were_made": "The learned potential PET-MAD-S 1.6 cooled 6 melts of about 103 atoms (starting temperature 3000 to 3300 K) at 66 to 73 K/ps, with its pressure corrected to DFT's, to 45% of their starting temperature, and then to 300 K in a few ps. VASP, in r²SCAN+rVV10 without spin, then relaxed each glass's atoms and volume at 0 K. Springs kept the hot anions from pairing. So fast a quench leaves more disorder than a real glass has, and the composition may really crystallise or unmix.", "cell": "Number 4 of 6. One cell's values scatter about the glass's.", "atoms_in_the_cell": {"Al": 30, "Hf": 4, "La": 2, "O": 64, "Zr": 4}, "structure": {"method": "A learned potential's quench, last relaxed in r²SCAN+rVV10 by our DFT code.", "cubic_cell_side_angstrom": 10.587, "positions_angstrom": {"Al": [[7.67, 0.32, 6.0], [8.82, 8.02, 5.04], [4.15, 7.07, 8.14], [1.65, 6.39, 6.31], [5.61, 5.17, 5.38], [7.21, 7.03, 7.55], [5.57, 2.43, 6.18], [4.18, 0.08, 10.04], [1.08, 7.2, 9.24], [6.07, 2.56, 0.24], [3.87, 6.44, 2.91], [9.26, 0.08, 2.95], [9.62, 5.46, 7.24], [1.43, 4.86, 4.13], [7.26, 7.01, 10.17], [4.43, 0.09, 6.74], [10.45, 10.12, 5.7], [3.99, 7.87, 5.24], [6.25, 9.47, 8.63], [0.79, 10.43, 8.66], [7.46, 2.17, 3.31], [4.78, 8.4, 0.85], [6.62, 9.69, 3.23], [3.64, 10.37, 3.86], [8.69, 4.91, 4.44], [1.48, 1.3, 3.57], [6.16, 4.63, 8.42], [1.28, 8.17, 3.66], [10.01, 4.49, 10.04], [10.11, 2.62, 5.32]], "Hf": [[9.94, 6.38, 1.69], [4.26, 5.5, 0.08], [1.48, 9.56, 0.98], [2.34, 2.51, 10.49]], "La": [[8.44, 10.32, 0.0], [4.37, 3.06, 3.1]], "O": [[0.33, 5.02, 2.71], [6.35, 2.54, 1.96], [0.85, 3.04, 4.0], [5.16, 0.07, 3.15], [2.82, 7.11, 9.31], [2.36, 3.44, 8.76], [10.46, 0.78, 4.33], [0.09, 6.14, 10.28], [5.95, 0.59, 6.05], [5.83, 9.79, 10.39], [0.97, 9.93, 7.01], [1.87, 4.73, 5.91], [3.88, 9.59, 5.48], [0.51, 6.47, 7.66], [7.77, 0.46, 4.09], [3.19, 7.17, 6.62], [0.64, 8.88, 9.72], [7.53, 5.83, 8.91], [8.81, 9.55, 6.09], [7.69, 8.32, 9.04], [3.51, 9.64, 0.75], [3.52, 7.05, 1.27], [3.06, 7.88, 3.75], [6.37, 5.61, 6.84], [7.19, 8.32, 4.36], [6.99, 5.16, 4.29], [10.35, 8.83, 4.39], [4.47, 3.88, 5.75], [6.26, 2.67, 4.55], [2.1, 0.48, 9.77], [4.45, 1.74, 10.51], [5.33, 5.55, 2.11], [8.04, 9.61, 2.15], [10.4, 10.32, 1.55], [8.88, 3.27, 3.82], [8.76, 1.75, 6.25], [9.45, 4.12, 8.43], [1.55, 1.83, 1.85], [1.96, 10.01, 3.16], [0.8, 2.2, 6.5], [5.53, 7.19, 10.32], [9.73, 4.48, 5.78], [9.14, 4.54, 1.01], [3.01, 5.01, 3.42], [9.94, 0.83, 8.99], [4.47, 10.07, 8.37], [4.0, 1.74, 6.96], [5.66, 8.01, 7.58], [8.87, 1.63, 2.08], [3.27, 3.98, 0.87], [3.06, 1.41, 4.3], [0.8, 7.82, 1.94], [1.04, 6.67, 4.69], [7.53, 1.91, 10.08], [7.38, 0.19, 8.03], [6.57, 3.06, 7.61], [4.54, 5.42, 8.57], [8.02, 6.97, 1.15], [5.0, 6.62, 4.52], [8.68, 6.87, 6.49], [8.96, 6.53, 3.63], [5.68, 8.3, 2.35], [5.87, 4.18, 10.19], [0.42, 3.2, 0.05]], "Zr": [[2.5, 3.07, 6.86], [10.31, 3.08, 2.03], [8.42, 2.06, 8.27], [6.82, 6.73, 2.93]]}}, "density": {"method": "The volume that VASP's r²SCAN+rVV10 gave after the learned potential's quench.", "known_error": "It was 4% from the measured density (root mean square) in 45 oxide glasses and dense films.", "g_per_cm3": 4.46}, "thermal_conductivity": {"method": "Calculated by the harmonic theory of Allen and Feldman, in r²SCAN+rVV10 without spin, by our plane-wave PAW DFT code. That relaxed the cell's atoms again at its volume, to 0.003 eV/Å, and found its force constants by perturbation theory, at 500 eV and Γ. They were interpolated to 4×4×4 wavevectors, with the long-ranged forces of the Born charges. A mode's diffusivity sums its couplings to the others by the heat flux, and we gave that sum's delta function a Gaussian's standard deviation of 1.4 meV, which is four spacings of the lower half of the modes. The modes have Bose–Einstein statistics, and the structure is frozen at every temperature. Anharmonicity, the long free paths of sound waves, any electrons' heat and a film's interfaces are left out.", "known_error": "It usually reads low, and it failed its check on films. For about 55 bulk oxide glasses at room temperature, it gave a median 0.8 of the measured value, and 0.65 to 1.1 for eight in ten. About a quarter of those were measured as diffusivities, which we multiplied by our own heat capacities. For 19 oxide and nitride films the median was 0.8 too, but that range was 0.5 to 1.6, and it predicted the changes between one laboratory's films no better than assuming none. In–Zn and In–Ga–Zn oxides read 0.45 to 0.75, and no oxide of Hf or Zr could be checked. Other temperatures are nearly unchecked, and the cold values can be much lower still, as Si₃N₄'s was at 100 K.", "at_300_k_w_per_m_k": 1.07, "along_x_y_and_z_at_300_k_w_per_m_k": [1.08, 1.13, 1.01], "by_temperature_w_per_m_k": {"100 K": 0.413, "150 K": 0.646, "200 K": 0.831, "250 K": 0.971, "300 K": 1.07, "400 K": 1.21, "500 K": 1.29, "600 K": 1.34}}, "dielectric_response": {"method": "Perturbation theory in r²SCAN+rVV10 by our DFT code, on a shifted 2×2×2 mesh, with the ions' part from the harmonic modes at Γ. One soft mode can dominate that part in a cell.", "known_error": "These weren't themselves checked against measurements. In 356 oxide cells both constants were a median 2% above those of a method in VASP, whose static constant erred by about 25% against measured oxides. That one was 1.6 to 1.8 times too high for five of nine films with much La or Zr, and only 0.4 to 0.6 of the four highest measured constants, those of Nb₂O₅, SrTa₂O₆, LaLuO₃ and a bismuth borate.", "electronic_dielectric_constant": 3.3, "static_dielectric_constant": 11.9, "mean_born_charges_e": {"Al": 2.85, "Hf": 4.71, "La": 3.99, "O": -2.04, "Zr": 4.56}}, "run_times": ["r²SCAN+rVV10 relaxation, perturbation theory with a field and Allen–Feldman sums in our DFT code (104 atoms): 511 s on 16 vCPUs (AMD EPYC)."]}